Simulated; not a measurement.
{"formula": "PdTe2", "space_group": "P-3m1", "property": "dilute substitutional solute", "of": {"solute": "Al"}, "method": {"name": "r²SCAN+rVV10 supercell, relaxed in a fixed cell and corrected for its strain", "program": "dft", "known_error": "In pure non-magnetic metals, plain r²SCAN missed 22 measured heats of solution by 0.13 eV on average and up to 0.5, 32 changes of volume by 0.6 Å³ and up to 3.8, with transition metals' the worst, and 18 bindings with a vacancy by 0.07 eV and up to 0.2, and all three heats at saturation were 0.3 to 0.7 eV too high; no compound was checked."}, "notes": ["One atom of Al took the place of one of Pd or Te in a supercell of 54 atoms that repeats every 12.2 Å, and the atoms were relaxed in the fixed cell. Each of two unlike sites was calculated.", "The values leave out spin–orbit coupling."], "values": {"replaces": "Pd", "heat_of_solution_from_its_element_eV": -1.06, "chemical_potential_of_the_replaced_atom_for_that_heat_from_its_element_eV": -1.05, "heat_of_solution_at_saturation_eV": 0.27, "change_of_volume_Å3_per_solute_atom": 2.1}, "structure": {"cell": {"a": 4.052, "c": 5.161}, "sites": [["Pd", "1a", 0, 0, 0], ["Te", "2d", "1/3", "2/3", 0.2658]], "relaxed_in": "r²SCAN+rVV10", "starting_structure": "a measured one from the Crystallography Open Database"}, "ground_state": {"method": "r²SCAN+rVV10", "program": "dft", "energy_above_hull_meV_per_atom": 0, "magnetic_order": "none"}, "notes_on_the_results": {"notes": ["Its heat of solution on Pd is −1.06 eV, counted from fcc Al (space group Fm-3m), so dissolving it gives off heat. That is for the growth of the host that favours the solute most, with a chemical potential, counted from the element at 0 K, of −1.05 eV for Pd, in equilibrium with elemental Te. The heat would be −0.05 eV on Te, in the growth that favours each. So those differences needn't be site preferences. The Al prefers the site of Pd to that of Te by 1.31 eV where the host is grown poorest in Pd, and the site of Pd to that of Te by 0.42 eV where it is poorest in Te. At saturation the heat on Pd is 0.27 eV, with chemical potentials, counted from the elements at 0 K, of −1.27 eV for Al and −0.99 eV for Pd, in equilibrium with solid Al₂Te₃ from the Materials Project and solid Al₂Te₅ from the Materials Project. The higher the heat at saturation, the less dissolves.", "With the Al on Pd, relaxing moves the nearest atoms: 6 Te by 0.05 Å outwards. The Al stays on the site, and as nearest neighbours has 6 Te at 2.76 Å. By the cell's stress and the host's bulk modulus, each atom of Al would swell the crystal by 2.1 Å³, or 9% of a mean atom's volume. This state has no moments, and no run started with one on the solute.", "On Te the Al would change the volume by −7.8 Å³, and has 3 Pd at 2.59 Å.", "No site between the atoms was calculated. Each cell was relaxed again after the Al had been pushed 0.3 Å off its place, so that no symmetry could hold it. That gained no more than 0.02 eV. A lower form may still have been missed. Zero-point motion and the entropy of vibrations are left out."]}, "run_times": {"this_property": ["Choice of a supercell: 3 s on 16 vCPUs (AMD EPYC).", "r²SCAN+rVV10 single point (3 atoms, 2,250 k-points): 11 s on 4 vCPUs (AMD EPYC).", "r²SCAN+rVV10 single point, 2 runs (3 atoms, 2,250 k-points): 13 to 15 s each on 4 vCPUs (AMD EPYC).", "r²SCAN+rVV10 single point, 4 runs (54 atoms): from 29 s (16 k-points, spin-polarised) to 78 s (5×5×5 k-mesh) on 16 vCPUs (AMD EPYC), summing to 3.3 min.", "r²SCAN+rVV10 relaxation in a fixed cell, 6 runs (54 atoms, 16 k-points): from 28 s (4 steps) to 92 s (5 steps) on 16 vCPUs (AMD EPYC), summing to 5.7 min.", "Together these used 2.5 vCPU-hours.", "Its runs, timed or not, include those on the perfect crystal, but not any shared ones behind its elements' energies and its competing phases."]}}